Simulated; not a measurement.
{"property": "formation energy and charge levels of a defect in a 2D semiconductor or insulator", "host": "monolayer WSSe (Janus 2H)", "formula": "WSSe", "defect": "an adatom of W on the Se face", "symbol": "W_ad", "series": ["Adatoms on the Se face, in monolayer WSSe, with what is put in changing", "Monolayers with W as an adatom, with the host changing"], "method": "Plane-wave PAW DFT in our DFT code, on a free-standing monolayer that repeats only in its plane, with no symmetry and no vibrations. r²SCAN+rVV10 made 118 rough relaxations in a cell of 48 sites at one k-point, from different sites, remade bonds, random moves and net spins, and from the lowest neutral shapes among 120 relaxations in the learned potential PET-MAD and in another. r²SCAN+rVV10 relaxed the lowest few at each charge in the main cell of 108 sites at Γ, and HSE06, which has no dispersion here, relaxed the lowest few of those, and each charge's shape at the next. r²SCAN+rVV10 also tried HSE06's lowest. rev-vdW-DF2 relaxed only r²SCAN+rVV10's lowest, or failing that HSE06's. Each of these three functionals has its own lattice, which is held. Forces were brought under 0.025 eV/Å. The charges from −2 to +2 were tried. The screened hybrid is a single point on HSE06's structure. It is r²SCAN with a share of exact exchange that follows the sheet's calculated screening, from 7% at short range to 100% at long range. Spin–orbit coupling is only in the values that name it, which are single points with any moment along the normal. Each listed charge's lowest state in the main cell was tested by our DFT code's search for lower electronic states. A charged cell is corrected to a lone defect by our own form of the dielectric-slab correction (after Komsa and others, Phys. Rev. X 4, 031044), with r²SCAN+rVV10's static polarisabilities and the far atoms' potentials. The large cell has 243 sites.", "lab_check_and_known_error": "This kind missed its lab check for levels, sites and ionisation energies, and passed it for the type of doping. The levels were measured by tunnelling in Mo and W dichalcogenides on substrates, while these sheets are free, and are themselves uncertain by 0.1 to 0.35 eV. With spin–orbit shifts added, HSE06's one-electron levels missed 21 measured depths by 0.30 eV on average (14% of the gap, against a mark of 10%), mostly by being shallower, and ordered 87% of clearly different pairs rightly. Its charge transition levels missed 12 by 0.29 eV (15%), the screened hybrid's by 0.27 (14%), and both ordered only 55% rightly. HSE06 had the measured type of doping in 24 of 26 cases, and the site, shape or spin in 10 of 14, some of them measured on thicker crystals, and two hosts' ionisation energies missed by 3% on average. Before doubtful measurements were set aside those were 25 of 29, 10 of 15 and, for three hosts, 6%. No formation energy was checked against a measurement. In r²SCAN+rVV10, and mostly in Mo and W dichalcogenides, a cell about twice as large moved formation energies and levels by 0.02 eV on average (under 1% of the mean energy or gap), though a shallow carrier's can move by 0.2. In that functional VASP repeated 49 formation energies to 0.02 eV on average (0.7% of their mean size), and 99 levels to under 0.01 eV (0.3% of the gap). In 59 cases from across this kind, a search with three times the starts found an HSE06 state that was over 0.1 eV lower (4% of a typical gap) at 10 of 195 charges, by up to 0.85 eV, though at none in a Mo or W dichalcogenide.", "definitions": "A defect counts as named while its guests stay near their sites and no other atom leaves its own by most of a bond. Other defects of the same atoms, such as swaps, weren't searched in full. Charge transition levels are thermodynamic, between the lowest shapes and spins found at each charge, and include the weakly screened energy of charging a sheet in vacuum. Of the band gaps, only the screened hybrid's and G₀W₀'s have that energy too, so a level just beyond another method's edge (a negative depth) can be inside a free sheet's gap. The screened hybrid's depths can be a few tenths of an eV too large, as its gap is mostly wider than G₀W₀'s and lacks spin–orbit coupling. A substrate or a dielectric would narrow the gap, and make donors and acceptors shallower. A carrier spreads over the cell if its mean weight on the outer half of the atoms is over 60% of that on all. A charge that is only such a carrier isn't counted, and a method that doesn't hold a charge has no value for its levels. A defect that is positive at mid-gap acts as a donor, and one that is negative as an acceptor, while a neutral one may still be a deep trap. There two charges are given where a level lies within 0.1 eV, and a neutral defect's spread carrier counts as given up. The screening length is 2π times the in-plane polarisability. One-electron levels are Kohn–Sham eigenvalues above that method's valence band, aligned by the far atoms with no charge correction. They're among the ten bands on either side of the last filled one, less those that spread over the cell. Without spin or spin–orbit coupling each holds two electrons. HSE06's solid reservoirs have r²SCAN+rVV10's cells, which are scaled to its own minimum unless they hold layers, chains or molecules. In a limit that is rich in one of the host's elements, the monolayer sets the other's, and no further compound is considered. A method in which the monolayer is unstable against its elements has no such limits. Heights count from the bent sheet, and nearest atoms are in Å from the defect's middle, with z along the normal. Moments are Hirshfeld's. A small v is a vacancy.", "notes": ["In HSE06 and r²SCAN+rVV10 neutral W_ad is metastable, since the same atoms are lower as another defect, which is described at the end. No barrier between them was calculated, and no other neutral value is of that form.", "W_ad(+1) ended with other moments in rev-vdW-DF2 than it started with.", "At the charge +2, HSE06 didn't hold a further hole at the defect.", "In r²SCAN+rVV10 the level to the charge -2 lies well inside the conduction band, and isn't listed.", "In the screened hybrid the charge -1 is stable over less than 0.15 eV, which is within the method's error."], "host_values": {"vacuum": "Energies count from the mean of the two faces' vacuum levels. In HSE06 that of the S face, at positive z, lies 0.74 eV above the Se face's.", "lattice_constants_Å": {"HSE06": [3.222], "r²SCAN+rVV10": [3.234], "rev-vdW-DF2": [3.238]}, "bonds_in_HSE06_Å": {"W–S": [2.41], "W–Se": [2.52]}, "band_gap_eV": {"HSE06": 2.24, "screened hybrid": 2.76, "r²SCAN+rVV10": 1.85, "rev-vdW-DF2": 1.74, "r²SCAN+rVV10 with spin–orbit coupling": 1.58, "G₀W₀ from r²SCAN, on HSE06's structure": 2.54}, "valence_band_from_the_vacuum_eV": {"HSE06": -5.82, "screened hybrid": -6.12, "r²SCAN+rVV10": -5.67, "rev-vdW-DF2": -5.64, "r²SCAN+rVV10 with spin–orbit coupling": -5.43}, "static_screening_length_in_r²SCAN+rVV10_Å": 41.2, "formation_energy_eV_per_formula_unit": {"HSE06": -2.31, "r²SCAN+rVV10": -2.05, "rev-vdW-DF2": -1.95}}, "formation_energy_when_neutral_eV": {"caution": "Some of these results are doubtful; see the notes after them.", "from bcc W": {"HSE06": 7.12, "r²SCAN+rVV10": 7.26, "rev-vdW-DF2": 7.5, "r²SCAN+rVV10 in the large cell": 7.27}, "notes_on_the_results": {"caution": ["At the charge 0 the same atoms were 3.1 eV lower as another defect, in HSE06, which isn't counted."]}}, "energy_released_as_the_free_neutral_atom_joins_the_sheet_eV": {"HSE06": 0.54, "r²SCAN+rVV10": 1.09, "rev-vdW-DF2": 1.23, "r²SCAN+rVV10 in the large cell": 1.09}, "charge_with_the_Fermi_level_at_mid_gap": {"HSE06": "0", "screened hybrid": "0", "r²SCAN+rVV10": "0", "rev-vdW-DF2": "0"}, "charges_stable_within_the_gap": {"HSE06": [1, 0], "screened hybrid": [1, 0, -1]}, "charge_transition_levels": [{"transition": "(+1/0)", "caution": "Some of these results are doubtful; see the notes after them.", "from_the_vacuum_eV": {"HSE06": -5.22, "screened hybrid": -5.32, "r²SCAN+rVV10": -5.36, "rev-vdW-DF2": -5.35, "r²SCAN+rVV10 with spin–orbit coupling": -5.36, "r²SCAN+rVV10 in the large cell": -5.34}, "above_the_valence_band_eV": {"HSE06": 0.59, "screened hybrid": 0.8, "r²SCAN+rVV10": 0.31, "rev-vdW-DF2": 0.29, "r²SCAN+rVV10 with spin–orbit coupling": 0.07, "r²SCAN+rVV10 in the large cell": 0.33}, "below_the_conduction_band_eV": {"HSE06": 1.65, "screened hybrid": 1.97, "r²SCAN+rVV10": 1.54, "rev-vdW-DF2": 1.45, "r²SCAN+rVV10 with spin–orbit coupling": 1.51, "r²SCAN+rVV10 in the large cell": 1.52}, "notes_on_the_results": {"caution": ["At the charge 0 the same atoms were 3.1 eV lower as another defect, in HSE06, which isn't counted."]}}, {"transition": "(0/-1)", "caution": "Some of these results are doubtful; see the notes after them.", "from_the_vacuum_eV": {"HSE06": -3.35, "screened hybrid": -3.45, "r²SCAN+rVV10": -3.58, "rev-vdW-DF2": -3.93, "r²SCAN+rVV10 with spin–orbit coupling": -3.64, "r²SCAN+rVV10 in the large cell": -3.59}, "above_the_valence_band_eV": {"HSE06": 2.47, "screened hybrid": 2.66, "r²SCAN+rVV10": 2.08, "rev-vdW-DF2": 1.71, "r²SCAN+rVV10 with spin–orbit coupling": 1.78, "r²SCAN+rVV10 in the large cell": 2.08}, "below_the_conduction_band_eV": {"HSE06": -0.23, "screened hybrid": 0.1, "r²SCAN+rVV10": -0.23, "rev-vdW-DF2": 0.03, "r²SCAN+rVV10 with spin–orbit coupling": -0.2, "r²SCAN+rVV10 in the large cell": -0.22}, "notes_on_the_results": {"caution": ["At the charge 0 the same atoms were 3.1 eV lower as another defect, in HSE06, which isn't counted."]}}], "agreement_of_the_methods": "HSE06, r²SCAN+rVV10 and rev-vdW-DF2 agree on the sign of the formation energy from the elements, and span 0.38 eV, or 5% of the largest. HSE06, screened hybrid, r²SCAN+rVV10 and rev-vdW-DF2 agree on its charge at mid-gap. From the vacuum, the 4 functionals' (+1/0) levels span 0.14 eV, or 6% of HSE06's gap. From the vacuum, the 4 functionals' (0/-1) levels span 0.58 eV, or 26% of HSE06's gap.", "states": [{"charge": 1, "method": "HSE06", "net_spin_μB": 5, "structure": "One W lies 2.02 Å beyond the sheet's outer plane of atoms, with 3 Se at 2.49 and 2.96 (×2) Å and 1 W at 3.75 Å.", "largest_moments_μB": ["W 4.39", "Se 0.09", "Se 0.08", "Se 0.08", "W 0.08"], "Bader_charges_e": ["W +0.64"], "one_electron_levels_in_the_gap_eV": {"HSE06": ["1.23: up, empty, 80% on W, 16% on Se", "1.86: down, empty, 67% on W, 24% on Se, 10% on S", "2.01: down, empty, 65% on W, 25% on Se, 10% on S", "2.22: down, empty, 64% on W, 24% on Se, 12% on S"], "r²SCAN+rVV10 with spin–orbit coupling": ["0.47: empty", "1.26: empty", "1.34: empty", "1.48 (×2): empty"]}, "charge_correction_eV": 0.88, "nearest_atoms": ["W 0.00 0.00 -3.64", "Se 0.00 1.39 -1.58", "Se 1.63 -1.42 -1.63", "Se -1.64 -1.42 -1.63", "W 0.00 -0.50 0.08"], "next_states_found": [{"higher_by_eV": {"HSE06": 0.07}, "net_spin_μB": 5, "structure": "One W lies 1.52 Å beyond the sheet's outer plane of atoms, in line with a site of W along the normal, with 3 Se at 2.49 and 2.51 (×2) Å and 1 W at 3.11 Å."}]}, {"charge": 0, "method": "HSE06", "net_spin_μB": 6, "structure": "One W lies 1.96 Å beyond the sheet's outer plane of atoms, in line with a site of W along the normal, with 3 Se at 2.71 Å and 1 W at 3.62 Å.", "largest_moments_μB": ["W 4.78", "W 0.14", "Se 0.13", "Se 0.13", "Se 0.13", "W 0.08", "W 0.08"], "Bader_charges_e": ["W +0.30"], "one_electron_levels_in_the_gap_eV": {"HSE06": ["0.06 (×2): up, filled, 77% on W, 13% on Se, 9% on S", "0.34: up, filled, 82% on W, 15% on Se", "0.71: up, filled, 81% on W, 15% on Se", "0.83 (×2): up, filled, 83% on W, 13% on Se"], "r²SCAN+rVV10 with spin–orbit coupling": ["0.06: filled", "0.26: filled", "0.52: filled", "0.55: filled", "0.66: filled"]}, "nearest_atoms": ["W 0.00 0.00 -3.59", "Se 0.00 1.90 -1.66", "Se 1.65 -0.95 -1.66", "Se -1.65 -0.95 -1.66", "W 0.00 0.00 0.03"], "next_states_found": [{"higher_by_eV": {"HSE06": 0.05}, "net_spin_μB": 6, "structure": "One W lies 2.23 Å beyond the sheet's outer plane of atoms, in a hollow, with 3 Se at 2.89 Å."}]}, {"charge": -1, "method": "HSE06", "net_spin_μB": 5, "structure": "One W lies 1.55 Å beyond the sheet's outer plane of atoms, in line with a site of W along the normal, with 3 Se at 2.45 (×2) and 2.48 Å and 1 W at 3.14 Å.", "largest_moments_μB": ["W 3.68", "W 0.28", "Se 0.16", "W 0.13", "W 0.13", "W 0.12", "W 0.12"], "Bader_charges_e": ["W +0.35"], "one_electron_levels_in_the_gap_eV": {"HSE06": ["0.17: up, filled, 74% on W, 17% on Se, 9% on S", "0.23: up, filled, 75% on W, 17% on Se, 8% on S", "0.79: up, filled, 71% on W, 24% on Se, 5% on S", "0.98: up, filled, 77% on W, 17% on Se, 6% on S", "1.13: up, filled, 75% on W, 18% on Se, 7% on S", "1.23: up, filled, 82% on W, 14% on Se, 5% on S", "1.61: down, filled, 64% on W, 27% on Se, 9% on S"], "r²SCAN+rVV10 with spin–orbit coupling": ["0.25: filled", "0.61: filled", "0.73: filled", "0.86 (×2): filled", "1.19: filled", "1.50: empty", "1.55: empty"]}, "charge_correction_eV": 0.87, "nearest_atoms": ["W 0.00 0.00 -3.24", "Se -0.02 2.00 -1.83", "Se -1.74 -0.98 -1.83", "Se 1.71 -0.99 -1.75", "W -0.02 0.01 -0.10"], "next_states_found": [{"higher_by_eV": {"HSE06": 0.04}, "net_spin_μB": 5, "structure": "One W lies 2.27 Å beyond the sheet's outer plane of atoms, in a hollow, with 3 Se at 2.88 Å."}, {"higher_by_eV": {"HSE06": 0.13}, "net_spin_μB": 3, "structure": "One W lies 1.26 Å beyond the sheet's outer plane of atoms, in line with a site of W along the normal, with 3 Se at 2.35 (×2) and 2.41 Å and 1 W at 2.84 Å."}]}], "lowest_neutral_shapes_of_the_search": [{"method": "r²SCAN+rVV10, roughly, in the small cell", "above_the_lowest_eV": 0.0, "net_spin_μB": 6, "structure": "One W lies 1.78 Å beyond the sheet's outer plane of atoms, in line with a site of W along the normal, with 3 Se at 2.60 Å and 1 W at 3.43 Å."}, {"method": "r²SCAN+rVV10, roughly, in the small cell", "above_the_lowest_eV": 0.12, "net_spin_μB": 6, "structure": "One W lies 2.08 Å beyond the sheet's outer plane of atoms, in a hollow, with 3 Se at 2.78 Å."}, {"method": "r²SCAN+rVV10, roughly, in the small cell", "above_the_lowest_eV": 0.49, "net_spin_μB": 4, "structure": "One W lies 1.42 Å beyond the sheet's outer plane of atoms, in line with a site of W along the normal, with 3 Se at 2.39 and 2.46 (×2) Å and 1 W at 3.03 Å."}, {"method": "r²SCAN+rVV10, roughly, in the small cell", "above_the_lowest_eV": 0.66, "net_spin_μB": 2, "structure": "One W lies 1.06 Å beyond the sheet's outer plane of atoms, in line with a site of W along the normal, with 3 Se at 2.33, 2.36 and 2.40 Å and 1 W at 2.70 Å. Of the host's atoms, these have drawn apart: Se–W from 2.52 to 3.06 Å."}], "the_same_neutral_atoms_as_another_defect": {"lower_by_eV": {"HSE06": 3.08, "r²SCAN+rVV10": 3.28}, "method": "HSE06", "net_spin_μB": 0, "structure": "One Se lies 2.18 Å outwards and 0.38 Å sideways from a site of Se, with 1 W at 2.28 Å. From it, that site's other neighbours are 3 W at 4.03 and 4.52 (×2) Å. One W lies 0.17 Å outwards and 0.69 Å sideways from a site of Se, with 5 Se at 2.28, 2.59 (×2) and 3.29 (×2) Å and 4 W at 2.59 (×2), 2.98 and 3.53 Å."}, "run_times": ["r²SCAN+rVV10 single point in our DFT code (48 atoms): 16 s on 4 vCPUs (AMD EPYC).", "r²SCAN+rVV10 rough relaxations of the search, up to eight in turn, in our DFT code, 22 runs (49 atoms): 46 to 3,277 s each on 4 vCPUs (AMD EPYC, Intel Xeon).", "relaxations with a learned potential, and not DFT (49 atoms): 13 s on one shared H100.", "relaxations with the learned potential PET-MAD, and not DFT (49 atoms): 125 s on 16 vCPUs (AMD EPYC).", "r²SCAN+rVV10 single point in our DFT code, 5 runs (108 to 109 atoms): 33 to 157 s each on 16 vCPUs (AMD EPYC, Intel Xeon).", "r²SCAN+rVV10 relaxation in our DFT code, 18 runs (109 atoms): 54 to 417 s each on 16 vCPUs (AMD EPYC, Intel Xeon).", "HSE06 single point in our DFT code (108 atoms): 14 s on one H200.", "HSE06 relaxation in our DFT code, 16 runs (109 atoms): 11 to 31 s each on one H200.", "r²SCAN+rVV10 search for a lower electronic state in our DFT code, 5 runs (109 atoms): 195 to 885 s each on 16 vCPUs (AMD EPYC, Intel Xeon).", "HSE06 search for a lower electronic state in our DFT code, 4 runs (109 atoms): 31 to 46 s each on one H200.", "HSE06 search for a lower electronic state in our DFT code, 3 runs (109 atoms): 793 to 1,255 s each on 32 vCPUs (AMD EPYC, AMD EPYC 9755).", "screened hybrid single point in our DFT code (108 atoms): 34 s on one H200.", "screened hybrid single point with a search for a lower electronic state in our DFT code, 3 runs (109 atoms): 81 to 98 s each on one H200.", "rev-vdW-DF2 single point in our DFT code (108 atoms): 26 s on 16 vCPUs (AMD EPYC).", "rev-vdW-DF2 relaxation with a search for a lower electronic state in our DFT code, 3 runs (109 atoms): 282 to 322 s each on 16 vCPUs (AMD EPYC, Intel Xeon).", "r²SCAN+rVV10 spin–orbit single point in our DFT code (108 atoms): 15 s on one H200.", "r²SCAN+rVV10 spin–orbit single point with a search for a lower electronic state in our DFT code, 3 runs (109 atoms): 34 to 38 s each on one H200.", "r²SCAN+rVV10 single point in our DFT code (243 atoms): 15 s on one H200.", "r²SCAN+rVV10 relaxation in our DFT code, 3 runs (244 atoms): 23 to 33 s each on one H200."]}